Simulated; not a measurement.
{"formula": "SrO", "space_group": "Fm-3m", "property": "relaxed structure and ground state", "method": {"name": "HSEsol", "program": "dft", "in_general": "The crystal is relaxed with density functional theory in a plane-wave PAW code, using HSEsol, a hybrid of PBEsol with a quarter of exact exchange at short range, with spin. DFT starts from a learned potential's guess (PET-MAD or PET-OMat) where that lies near the starting structure, and from the starting structure too where the guess goes far. A few collinear magnetic orders are tried wherever a moment survives, and the relaxation keeps the starting symmetry unless such an order lowers it. All this is at 0 K, for perfectly ordered crystals, without zero-point energy, spin–orbit coupling, a Hubbard U or long-range dispersion forces. Here r²SCAN relaxes each crystal first and searches its magnetic orders. HSEsol then relaxes it again on a coarser k-mesh, and its energy is corrected to the usual mesh by the change that r²SCAN shows between the two. In HSE06, where we tested it, that leaves an error of about 2 meV per atom in an insulator, and up to 20 in a metal. Where both functionals give a crystal no moments and a gap of over 0.15 eV, and r²SCAN shows that the coarser mesh displaces its structure, that is corrected in the same way.", "caveats": ["HSEsol keeps HSE06's screening length, which HSE06's authors chose partly by its agreement with 13 solids' measured band gaps, and this crystal may have been among them."]}, "values": {"volume_Å3_per_atom": 16.61, "density_g_per_cm3": 5.18, "formation_energy_eV_per_atom": -2.862, "band_gap_eV": 4.68, "least_direct_gap_eV": 4.75, "magnetic_order": "none"}, "structure": {"cell": {"a": 5.103}, "sites": [["Sr", "4a", 0, 0, 0], ["O", "4b", 0.5, 0.5, 0.5]], "relaxed_in": "HSEsol", "starting_structure": "a measured one from the Crystallography Open Database", "before_relaxation": {"space_group": "Fm-3m", "cell": {"a": 5.143}, "sites": [["Sr", "4a", 0, 0, 0], ["O", "4b", 0.5, 0.5, 0.5]]}}, "measured": ["Measured at 298 K: a = 5.161 Å (Verbraeken et al., Journal of Materials Chemistry, 2009; COD 7200689). The relaxed volume is 3.3% smaller.", "The calculation began from the structure of COD 7102430 (Hayward, Chemical Communications, 2004, doi:10.1039/b312792c)."], "notes_on_the_results": {"notes": ["Relaxed SrO: space group Fm-3m, 2 atoms in the primitive cell, 16.61 Å³ per atom, 5.18 g/cm³", "Neighbours: Sr has 6 O at 2.55 Å [SrO₆ octahedron]. O has 6 Sr at 2.55 Å. The shortest Sr–Sr distance is 3.61 Å.", "Formation energy: −2.862 eV per atom, from fcc Sr (space group Fm-3m, ferromagnetic in the lowest state that our search found in HSEsol, unlike the real metal) and O₂ molecules.", "Magnetism: no moments.", "r²SCAN had relaxed the crystal to 17.17 Å³ per atom.", "Band gap (HSEsol): 4.68 eV, indirect, from Γ to X. The least direct gap is 4.75 eV, at X. On this structure r²SCAN's gap is 3.78 eV, and its least direct gap is 3.84 eV."]}, "run_times": {"this_calculation": ["r²SCAN single point, 4 runs (2 atoms): from 1 s (10×10×10 k-mesh) to 2 s (7×7×7 k-mesh, spin-polarised) on 4 vCPUs (Intel Xeon), summing to 5 s.", "r²SCAN relaxation (2 atoms, 7×7×7 k-mesh, 4 steps): 2 s on 4 vCPUs (Intel Xeon).", "HSEsol relaxation (2 atoms, 5×5×5 k-mesh, 5 steps): 8 s on 16 vCPUs (Intel Xeon).", "r²SCAN single point with band energies, 2 runs (2 atoms, 7×7×7 k-mesh): 1 s (bands at 5 k-points) and 2 s (bands at 72 k-points) on 4 vCPUs (Intel Xeon).", "HSEsol single point with band energies (2 atoms, 5×5×5 k-mesh, bands at 1 k-point): 6 s on 16 vCPUs (Intel Xeon).", "Together these used 4.4 vCPU-minutes."]}}